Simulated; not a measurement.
{"formula": "C6H4Cl2CuN2", "space_group": "P2_1/c", "property": "magnetic ground state among collinear orders", "method": {"name": "r²SCAN+rVV10", "program": "dft", "known_error": "On insulators without a U in our tests, it told rightly whether a magnet has a net moment or is an antiferromagnet in 124 of 135, missed measured ordered moments by 0.4 μB on average, and gave an order to 9 of 22 that really have none. Its competing phases and elements may have used any of our builds. Put on one zero, their energies agreed within 0.13 meV per atom in nine of ten, but about one magnetic run in fifty ended in another state."}, "notes": ["The moments are spins alone, and a site's is that within a sphere whose radius is about 0.4 of its atom's shortest bond.", "A label such as N2 counts that element's sites, in the structure's order.", "r²SCAN binds monovalent Cu in halides too weakly against divalent Cu and the metal, by 0.3 to 0.5 eV for each Cu atom in our tests against measurement. So it makes the real CuCl, CuBr and CuI unstable, and halides with less Cu too stable.", "Without a U, the gap in r²SCAN+rVV10 of a compound with moments on an open d shell can be several times too narrow."], "caution": "Some of these results are doubtful; see the notes after them.", "structure": {"cell": {"a": 3.703, "b": 13.764, "c": 15.523, "beta": 97.34}, "sites": [["Cu", "4e", 0.1583, 0.1161, 0.4959], ["C", "4e", 0.0341, 0.5233, 0.626], ["C", "4e", 0.0514, 0.1211, 0.8546], ["C", "4e", 0.0654, 0.192, 0.9195], ["C", "4e", 0.1139, 0.1475, 0.7708], ["C", "4e", 0.1835, 0.2559, 0.2545], ["C", "4e", 0.1834, 0.1892, 0.3211], ["N", "4e", 0.1111, 0.0561, 0.112], ["N", "4e", 0.1272, 0.2151, 0.4018], ["H", "4e", 0.0266, 0.1739, 0.9856], ["H", "4e", 0.1045, 0.0938, 0.7195], ["H", "4e", 0.2324, 0.2317, 0.1907], ["H", "4e", 0.2288, 0.1127, 0.3108], ["Cl", "4e", 0.2348, 0.5139, 0.0906], ["Cl", "4e", 0.3653, 0.6952, 0.93]], "relaxed_in": "r²SCAN+rVV10", "starting_structure": "a measured one from the Crystallography Open Database"}, "values": {"magnetic_order": "antiferromagnetic", "kind_of_order_is_decided_in_this_method": true, "net_moment_μB_per_formula_unit": 0.0, "site_moments_μB": {"Cu": [0.6, -0.6], "N2": [0.06, -0.06], "Cl1": [0.15, -0.15], "Cl2": [0.1, -0.1]}, "list_of_orders": [{"order": "the ground state's order (spins opposed in none of the Cu–Cu pairs at 3.41 Å, all at 3.70 Å and none at 8.59 Å)", "energy_meV_per_magnetic_atom": -1.1}, {"order": "spins opposed in none of the Cu–Cu pairs at 3.41 Å, all at 3.70 Å and half at 8.59 Å", "energy_meV_per_magnetic_atom": -1.0}, {"order": "spins opposed in none of the Cu–Cu pairs at 3.41 Å, all at 3.70 Å and all at 8.59 Å", "energy_meV_per_magnetic_atom": -1.0}, {"order": "spins opposed in none of the Cu–Cu pairs at 3.41 Å, none at 3.70 Å and all at 8.59 Å", "energy_meV_per_magnetic_atom": 0.0}, {"order": "parallel spins", "energy_meV_per_magnetic_atom": 0}, {"order": "spins opposed in all of the Cu–Cu pairs at 3.41 Å, all at 3.70 Å and none at 8.59 Å", "energy_meV_per_magnetic_atom": 1.6}]}, "ground_state": {"method": "r²SCAN+rVV10", "program": "dft", "energy_above_hull_meV_per_atom": 283}, "notes_on_the_results": {"notes": ["By their coarse meshes of k-points, the list's energies can be several meV off.", "Spins are parallel out to 3.41 Å, and opposed in all of the Cu–Cu pairs at 3.70 Å and in all at 4.07 Å. The spins form (100) layers 1.2 to 2.5 Å apart, two up and two down.", "This is the lowest state found from 14 collinear starts. The list's distances and energies, per Cu, are from rougher runs with fewer k-points, on the structure relaxed from parallel spins. With the full k-points, and relaxed only where that promised a gain, this state lies 1.1 meV per Cu below parallel spins. Relaxing this order promised next to no gain, so its structure is the one to which the parallel start relaxed. The list leaves out further states, from 0.0 up."]}}